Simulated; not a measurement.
{"formula": "LiSrSb", "space_group": "Pnma", "property": "band gap under pressure", "method": {"name": "r²SCAN+rVV10, from cells of slightly less and more volume with the shape and atoms relaxed, at 0 K", "program": "dft", "known_error": "In our tests of r²SCAN on nine mostly stiff crystals without moments, the gap's dE/d ln V was on average 1.0 eV from the measured one and its dE/dP 7 meV per GPa, though a soft crystal's error per GPa can be many times that."}, "notes": ["The slopes leave out spin–orbit coupling, which can change them.", "The remaining notes are on the crystal's structure and ground state.", "Without spin–orbit coupling, a narrow gap in r²SCAN+rVV10 of a compound of Sb, Te, Hg or Tl can be too wide as well as too narrow.", "With spin–orbit coupling a gap in r²SCAN+rVV10 is usually too narrow, so it needn't be nearer the real one than the gap without."], "values": {"gap_slope_with_pressure_meV_per_GPa": -52.1, "gap_slope_with_log_volume_eV": 1.92, "least_direct_gap_slope_with_log_volume_eV": 1.92, "hydrostatic_bulk_modulus_GPa": 36.8}, "structure": {"cell": {"a": 8.026, "b": 4.814, "c": 8.43}, "sites": [["Li", "4c", 0.1588, 0.25, 0.0757], ["Sr", "4c", 0.0033, 0.25, 0.7079], ["Sb", "4c", 0.2767, 0.25, 0.4067]], "relaxed_in": "r²SCAN+rVV10", "starting_structure": "a measured one from the Crystallography Open Database"}, "ground_state": {"method": "r²SCAN+rVV10", "program": "dft", "energy_above_hull_meV_per_atom": 0, "band_gap_eV": 1.0, "band_gap_with_spin_orbit_eV": 0.84, "magnetic_order": "none"}, "notes_on_the_results": {"notes": ["With 2% less and more volume (steps of 0.02 in ln V), and the shape and atoms relaxed, the pressure changes by +0.77 and −0.70 GPa, which is a bulk modulus of 36.8 GPa. Each 1% of volume changes a by 0.34%, b by 0.23% and c by 0.43%.", "The r²SCAN+rVV10 gap changes by −39 meV when squeezed and by +37 meV when stretched, so dE/d ln V is 1.92 eV and dE/dP is −52.1 meV per GPa.", "The gap stays direct, so the least direct gap has nearly the same slope."]}, "run_times": {"this_property": ["r²SCAN+rVV10 relaxation in a fixed cell, 6 runs (12 atoms, 128 k-points): from 9 s (2 steps) to 20 s (4 steps) on 16 vCPUs (AMD EPYC), summing to 78 s.", "r²SCAN+rVV10 single point with band energies, 3 runs (12 atoms): from 8 s (72 k-points, bands at 45 k-points) to 9 s (72 k-points, bands at 46 k-points) on 16 vCPUs (AMD EPYC), summing to 25 s.", "Together these used 27 vCPU-minutes."]}}